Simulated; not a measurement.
{"series": "the reactions of one bond (at Ge5–Ge6, one of the stack's own Ge–Ge bonds) in a stack of nitrided GeO₂ on Ge(001), by the reagent", "what_changes": "the reagent", "about": "These values are gathered from the members' own records, and the series may have further members that aren't given here. A pair of members is compared in the methods that have both. The methods disagree on it if two put it in opposite orders, each by more than any stated margin, and it's otherwise too close to tell if one is within that margin. Signs are counted likewise. A percentage is null where the mean size is within the margin. Agreement between methods doesn't show that they're right.", "quantities": [{"quantity": "the barrier from the start, in eV", "methods_and_checks": ["Plane-wave PAW DFT, with waves that fade out about a cutoff of 510 eV and end at 561, the one k-point (¼, ¼, ¼) and 0.01 eV of Gaussian smearing. A learned potential proposed each route, and r²SCAN and HSE06 each relaxed its ends and its elastic band, unless a member's note says otherwise. The other hybrids are single points on HSE06's path, and the other functionals on r²SCAN's. Each member has its own lowest route, so the partner atoms can differ, as well as what the series changes. A route has a start and an end. Each is this route's own local minimum, with the reactants or the products side by side, and their lowest form can lie well under it. Against 10 measured activation energies of H₂'s reaction with dangling bonds and of the H's loss, with zero-point terms, HSE06 was 0.35 eV off on average (16% of their size). That missed our marks, but beat predicting no change between like cases. The others' mean misses were: HISS 0.36 eV (17%), r²SCAN 0.39 eV (18%). At the Si and Ge of a channel, its barriers counted from H₂ in the gas were on average 0.33 eV too low (21%), and its energies to free an H atom 0.48 eV too high (18%). Some of the measured barriers count from H₂ dissolved in the oxide, which could move that first error by 0.1 eV (6%) either way. Those are all in Si, SiGe, SiC or SiO₂, and no other material's, passivant's or step's energy was checked."], "members": [{"member": "H that leaves", "note": "The step is Ge–H–Ge → Ge–Ge + H on a nearby anion, in a cell of charge +1. In r²SCAN another route's end, with the products placed otherwise, lies 0.11 eV under this one's, so the barrier from there is that much higher.", "HSE06": 1.77, "HISS": 1.95, "r²SCAN": 1.75}, {"member": "H₂", "note": "The step is Ge–Ge + H₂ → Ge–H + H–Ge.", "HSE06": 2.65, "HISS": 2.91, "r²SCAN": 2.56, "r²SCAN+rVV10": 2.54, "RPBE": 2.43}], "agreement": {"margin": 0.05, "all methods": {"on_each_member's_sign": {"agree": 2, "disagree": 0}, "on_each_pair's_order": {"agree": 1, "disagree": 0}}, "HISS against HSE06": {"on_each_member's_sign": {"agree": 2, "disagree": 0}, "on_each_pair's_order": {"agree": 1, "disagree": 0}, "mean_difference": 0.22, "mean_absolute_difference_as_percent_of_the_mean_size": 10.0, "mean_absolute_difference_in_changes_between_members_as_percent_of_their_mean_size": 9.1}, "r²SCAN against HSE06": {"on_each_member's_sign": {"agree": 2, "disagree": 0}, "on_each_pair's_order": {"agree": 1, "disagree": 0}, "mean_difference": -0.055, "mean_absolute_difference_as_percent_of_the_mean_size": 2.5, "mean_absolute_difference_in_changes_between_members_as_percent_of_their_mean_size": 8.0}}}, {"quantity": "the reverse barrier, in eV", "methods_and_checks": ["Plane-wave PAW DFT, with waves that fade out about a cutoff of 510 eV and end at 561, the one k-point (¼, ¼, ¼) and 0.01 eV of Gaussian smearing. A learned potential proposed each route, and r²SCAN and HSE06 each relaxed its ends and its elastic band, unless a member's note says otherwise. The other hybrids are single points on HSE06's path, and the other functionals on r²SCAN's. Each member has its own lowest route, so the partner atoms can differ, as well as what the series changes. A route has a start and an end. Each is this route's own local minimum, with the reactants or the products side by side, and their lowest form can lie well under it. Against 10 measured activation energies of H₂'s reaction with dangling bonds and of the H's loss, with zero-point terms, HSE06 was 0.35 eV off on average (16% of their size). That missed our marks, but beat predicting no change between like cases. The others' mean misses were: HISS 0.36 eV (17%), r²SCAN 0.39 eV (18%). At the Si and Ge of a channel, its barriers counted from H₂ in the gas were on average 0.33 eV too low (21%), and its energies to free an H atom 0.48 eV too high (18%). Some of the measured barriers count from H₂ dissolved in the oxide, which could move that first error by 0.1 eV (6%) either way. Those are all in Si, SiGe, SiC or SiO₂, and no other material's, passivant's or step's energy was checked."], "members": [{"member": "H that leaves", "note": "The step is Ge–H–Ge → Ge–Ge + H on a nearby anion, in a cell of charge +1. In r²SCAN another route's end, with the products placed otherwise, lies 0.11 eV under this one's, so the barrier from there is that much higher.", "HSE06": 2.46, "HISS": 2.73, "r²SCAN": 2.3}, {"member": "H₂", "note": "The step is Ge–Ge + H₂ → Ge–H + H–Ge.", "HSE06": 1.82, "HISS": 2.19, "r²SCAN": 1.75, "r²SCAN+rVV10": 1.74, "RPBE": 1.36}], "agreement": {"margin": 0.05, "all methods": {"on_each_member's_sign": {"agree": 2, "disagree": 0}, "on_each_pair's_order": {"agree": 1, "disagree": 0}}, "HISS against HSE06": {"on_each_member's_sign": {"agree": 2, "disagree": 0}, "on_each_pair's_order": {"agree": 1, "disagree": 0}, "mean_difference": 0.32, "mean_absolute_difference_as_percent_of_the_mean_size": 15.0, "mean_absolute_difference_in_changes_between_members_as_percent_of_their_mean_size": 15.6}, "r²SCAN against HSE06": {"on_each_member's_sign": {"agree": 2, "disagree": 0}, "on_each_pair's_order": {"agree": 1, "disagree": 0}, "mean_difference": -0.115, "mean_absolute_difference_as_percent_of_the_mean_size": 5.4, "mean_absolute_difference_in_changes_between_members_as_percent_of_their_mean_size": 14.1}}}, {"quantity": "the reaction energy, in eV", "methods_and_checks": ["Plane-wave PAW DFT, with waves that fade out about a cutoff of 510 eV and end at 561, the one k-point (¼, ¼, ¼) and 0.01 eV of Gaussian smearing. A learned potential proposed each route, and r²SCAN and HSE06 each relaxed its ends and its elastic band, unless a member's note says otherwise. The other hybrids are single points on HSE06's path, and the other functionals on r²SCAN's. Each member has its own lowest route, so the partner atoms can differ, as well as what the series changes. A route has a start and an end. Each is this route's own local minimum, with the reactants or the products side by side, and their lowest form can lie well under it. Against 10 measured activation energies of H₂'s reaction with dangling bonds and of the H's loss, with zero-point terms, HSE06 was 0.35 eV off on average (16% of their size). That missed our marks, but beat predicting no change between like cases. The others' mean misses were: HISS 0.36 eV (17%), r²SCAN 0.39 eV (18%). At the Si and Ge of a channel, its barriers counted from H₂ in the gas were on average 0.33 eV too low (21%), and its energies to free an H atom 0.48 eV too high (18%). Some of the measured barriers count from H₂ dissolved in the oxide, which could move that first error by 0.1 eV (6%) either way. Those are all in Si, SiGe, SiC or SiO₂, and no other material's, passivant's or step's energy was checked."], "members": [{"member": "H that leaves", "note": "The step is Ge–H–Ge → Ge–Ge + H on a nearby anion, in a cell of charge +1. In r²SCAN another route's end, with the products placed otherwise, lies 0.11 eV under this one's, so the barrier from there is that much higher.", "HSE06": -0.69, "HISS": -0.77, "r²SCAN": -0.56}, {"member": "H₂", "note": "The step is Ge–Ge + H₂ → Ge–H + H–Ge.", "HSE06": 0.83, "HISS": 0.72, "r²SCAN": 0.81, "r²SCAN+rVV10": 0.8, "RPBE": 1.08}], "agreement": {"margin": 0.05, "all methods": {"on_each_member's_sign": {"agree": 2, "disagree": 0}, "on_each_pair's_order": {"agree": 1, "disagree": 0}}, "HISS against HSE06": {"on_each_member's_sign": {"agree": 2, "disagree": 0}, "on_each_pair's_order": {"agree": 1, "disagree": 0}, "mean_difference": -0.095, "mean_absolute_difference_as_percent_of_the_mean_size": 12.5, "mean_absolute_difference_in_changes_between_members_as_percent_of_their_mean_size": 2.0}, "r²SCAN against HSE06": {"on_each_member's_sign": {"agree": 2, "disagree": 0}, "on_each_pair's_order": {"agree": 1, "disagree": 0}, "mean_difference": 0.055, "mean_absolute_difference_as_percent_of_the_mean_size": 9.9, "mean_absolute_difference_in_changes_between_members_as_percent_of_their_mean_size": 9.9}}}]}